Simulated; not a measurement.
{"conductor": "RuAl (CsCl type)", "boundary": "Σ3 (552)/(112)[1-10] asymmetric tilt boundary", "disorientation_deg": 60.0, "series": ["The resistance of grain boundaries in RuAl (CsCl type): the misorientation of the (111) twin, on other planes through [1-10]", "The resistance of the Σ3 (552)/(112)[1-10] asymmetric tilt boundary in cubic conductors"], "method": "Landauer transmission at zero bias between two semi-infinite perfect crystals, from plane-wave PAW DFT in our DFT code, in r²SCAN, PBEsol and LDA, all on one structure. The junction's potential comes from a slab of 238 atoms, with about 15 Å or more of each crystal, k-points that span 57 Å or more, Fermi–Dirac occupations at 300 K and no search for lower electronic states. Each crystal's potential comes from a bulk run of its own. The plane waves fade out smoothly around 450 eV in r²SCAN, 360 eV in PBEsol and 450 eV in LDA. The conductance per area, G, is averaged over the electrons' energies at 300 K, with the atoms at rest, and is summed over 227 inequivalent k-points in r²SCAN, which the program refined. With G₁ and G₂ the perfect crystals' ballistic conductances, the specific resistance is 1/G − (1/G₁ + 1/G₂)/2, a formula that takes the arriving electrons' directions to be randomised. G is both spins' sum, as if they mixed freely in the crystals. 1 fΩ m² is 10⁻¹⁵ Ω m². In r²SCAN, PBEsol and LDA we left out the program's second self-consistent run, at 300 K and on refined k-points.", "structure_found_by": "The clean boundary is flat, ordered and at 0 K. 1,698 trials on interatomic potentials, ranked by the learned potential PET-MAD, proposed its forms, at the crystal's own composition. r²SCAN relaxed the best in a periodic bicrystal, whose boundaries are about 13 Å apart, and this is the lowest that ended soundly, or the simplest that ties with it. It was then set between two perfect crystals at r²SCAN's lattice, which were held at the offset of that bicrystal's grains, and r²SCAN relaxed the 19 Å between them again, in a slab with about 7 Å or more of each.", "tests": "On 15 ordered grain boundaries in 11 conductors, 25 Å of each crystal in the slab changed the resistance by at most 0.5%. Relaxing a region about 10 Å thicker around each of those boundaries changed its resistance by at most 2%. As a second code, SIESTA with TBtrans repeated 200 of our smaller ordered boundaries in PBEsol, on the same structures and by the same formula. Of those, 95 had a guest, and 183 were drawn at random. It gave no result on 2 more. Our DFT code's whole resistance differed from SIESTA's by a median 1.3%, and by at most 20%.", "lab_check": "We found no usable measurement of the resistance of a boundary or fault in such a compound. On elemental metals' clean boundaries this method missed its lab check, as in earlier studies, since real polycrystals resisted up to several times as much.", "doubts": ["Some of these results are doubtful; see the notes after them."], "results": {"r²SCAN": {"specific_resistance_fOhm_m2": 1.61, "conductance_per_fOhm_m2": 0.4271, "perfect_crystal's_ballistic_conductance_per_fOhm_m2": {"lower grain": 1.38, "upper grain": 1.37}, "percent_of_channels_reflected": {"lower grain": 69.0, "upper grain": 68.8}, "percent_that_must_reflect_for_want_of_a_channel_at_the_same_wavevector_of_this_cell": {"lower grain": 6.0, "upper grain": 6.0}, "specific_resistance_by_spin_fOhm_m2": {"up": 3.3, "down": 3.16}, "program's_estimate_of_the_k_sum's_error_in_the_conductance_percent": 0.8}, "PBEsol": {"specific_resistance_fOhm_m2": 1.52, "conductance_per_fOhm_m2": 0.4455, "perfect_crystal's_ballistic_conductance_per_fOhm_m2": {"lower grain": 1.38, "upper grain": 1.37}, "percent_of_channels_reflected": {"lower grain": 67.7, "upper grain": 67.4}, "percent_that_must_reflect_for_want_of_a_channel_at_the_same_wavevector_of_this_cell": {"lower grain": 6.0, "upper grain": 6.0}, "specific_resistance_by_spin_fOhm_m2": {"up": 3.03, "down": 3.03}, "program's_estimate_of_the_k_sum's_error_in_the_conductance_percent": 0.7}, "LDA": {"specific_resistance_fOhm_m2": 1.51, "conductance_per_fOhm_m2": 0.4472, "perfect_crystal's_ballistic_conductance_per_fOhm_m2": {"lower grain": 1.38, "upper grain": 1.37}, "percent_of_channels_reflected": {"lower grain": 67.5, "upper grain": 67.3}, "percent_that_must_reflect_for_want_of_a_channel_at_the_same_wavevector_of_this_cell": {"lower grain": 7.0, "upper grain": 6.0}, "specific_resistance_by_spin_fOhm_m2": {"up": 3.01, "down": 3.01}, "program's_estimate_of_the_k_sum's_error_in_the_conductance_percent": 0.7}}, "range_across_methods_as_percent_of_their_mean": 6.8, "resistivity_that_one_such_boundary_across_a_line_every_10_nm_would_add_uOhm_cm": {"r²SCAN": 16.1, "PBEsol": 15.2, "LDA": 15.1}, "copper_calculated_likewise": {"boundary": "Σ5 (210)[001] symmetric tilt boundary", "specific_resistance_fOhm_m2": {"r²SCAN": 0.142, "PBEsol": 0.14, "LAK": 0.146}, "this_boundary's_over_that": {"r²SCAN": 11, "PBEsol": 11}}, "the_boundary": {"about": "In r²SCAN, for the clean boundary in the periodic bicrystal. A bond joins unlike atoms within 3.23 Å. An atom is disturbed if its neighbours lie, as a root mean square, over a tenth of the shortest bond from their places in either grain.", "lattice_constants_A": [2.983, 2.983, 2.983], "energy_J_m2": 1.587, "excess_volume_A3_per_A2": 0.3, "repeat's_area_A2": 65.4, "the_boundary's_plane_is": "no mirror or glide plane", "disturbed_atoms_per_nm2": 36.7, "net_bonds_missing_per_nm2": 12.2, "shortest_distances_A": {"bicrystal": {"Al–Al": 2.76, "Al–Ru": 2.29, "Ru–Ru": 2.57}, "bulk": {"Al–Al": 2.98, "Al–Ru": 2.58, "Ru–Ru": 2.98}}}, "its_electrons": {"method": "r²SCAN", "percent_reflected_at_0.15_eV_below_the_Fermi_level_at_it_and_0.15_eV_above": [68, 69, 69], "least_and_most_Bader_charge_e": {"between_the_crystals": {"Al": [1.83, 2.13], "Ru": [-2.7, -0.66]}, "in_the_lower_crystal": {"Al": 2.12, "Ru": -2.13}}, "least_and_most_moment_muB": {"Al": [0.0, 0.01], "Ru": [-0.31, 0.49]}}, "structure": {"repeat_in_the_plane_A": [[4.2186, 0.0, 0.0], [0.0, 15.5003, 0.0]], "lower_crystal": {"fills_the_heights_below_A": 2.646, "vectors_A": [[4.2186, 0.0, 0.0], [0.0, 15.5003, 0.0], [-2.1093, 6.3149, 0.4059]], "atoms_A": [["Ru", 2.109, 8.611, 3.255], ["Al", 2.109, 7.75, 5.691]]}, "atoms_between_A": [["Al", 0.0, 10.049, 2.852], ["Ru", 0.0, 2.293, 2.846], ["Al", 2.109, 0.855, 3.249], ["Ru", 2.109, 8.618, 3.251], ["Al", 0.0, 7.183, 3.657], ["Ru", 0.0, 14.922, 3.668], ["Al", 2.109, 13.485, 4.073], ["Ru", 2.109, 5.746, 4.064], ["Al", 0.0, 4.306, 4.465], ["Ru", 0.0, 12.058, 4.475], ["Al", 2.109, 10.623, 4.899], ["Ru", 2.109, 2.865, 4.873], ["Al", 0.0, 1.431, 5.285], ["Ru", 0.0, 9.195, 5.29], ["Al", 2.109, 7.775, 5.679], ["Ru", 2.109, 0.0, 5.683], ["Ru", 0.0, 6.322, 6.082], ["Al", 0.0, 14.057, 6.118], ["Al", 2.109, 4.873, 6.493], ["Ru", 2.109, 12.633, 6.513], ["Ru", 0.0, 3.444, 6.888], ["Al", 0.0, 11.206, 6.917], ["Al", 2.109, 2.0, 7.319], ["Ru", 2.109, 9.77, 7.348], ["Ru", 0.0, 0.575, 7.713], ["Al", 0.0, 8.326, 7.746], ["Ru", 2.109, 6.901, 8.073], ["Al", 2.109, 14.643, 8.114], ["Al", 0.0, 5.436, 8.497], ["Ru", 0.0, 13.2, 8.572], ["Ru", 2.109, 4.003, 8.926], ["Al", 2.109, 11.762, 8.982], ["Al", 0.0, 2.605, 9.306], ["Ru", 0.0, 10.353, 9.37], ["Al", 2.109, 8.867, 9.761], ["Ru", 2.109, 1.127, 9.779], ["Al", 0.0, 15.203, 10.153], ["Ru", 0.0, 7.381, 10.167], ["Al", 2.109, 6.038, 10.381], ["Ru", 2.109, 13.789, 10.576], ["Al", 0.0, 12.324, 10.962], ["Ru", 0.0, 4.584, 11.069], ["Al", 2.109, 3.112, 11.358], ["Al", 0.0, 9.382, 11.528], ["Ru", 0.0, 1.751, 11.729], ["Ru", 2.109, 10.778, 11.858], ["Al", 2.109, 0.309, 12.186], ["Ru", 2.109, 7.835, 12.338], ["Ru", 2.109, 5.283, 12.71], ["Al", 2.109, 13.06, 12.748], ["Ru", 0.0, 14.265, 13.177], ["Ru", 0.0, 3.801, 13.521], ["Al", 0.0, 6.415, 13.62], ["Al", 0.0, 11.439, 13.691], ["Ru", 0.0, 8.883, 13.792], ["Al", 0.0, 1.15, 13.974], ["Ru", 2.109, 2.046, 14.79], ["Ru", 2.109, 7.197, 14.872], ["Ru", 2.109, 12.323, 14.919], ["Al", 2.109, 9.763, 14.921], ["Al", 2.109, 14.906, 14.953], ["Al", 2.109, 4.563, 15.049], ["Ru", 0.0, 5.446, 16.107], ["Ru", 0.0, 10.609, 16.103], ["Al", 0.0, 2.858, 16.138], ["Ru", 0.0, 0.218, 16.135], ["Al", 0.0, 13.169, 16.141], ["Al", 0.0, 8.001, 16.191], ["Al", 2.109, 1.107, 17.308], ["Ru", 2.109, 14.011, 17.339], ["Ru", 2.109, 3.665, 17.366], ["Ru", 2.109, 8.848, 17.354], ["Al", 2.109, 6.263, 17.362], ["Al", 2.109, 11.426, 17.373], ["Ru", 0.0, 1.946, 18.557], ["Al", 0.0, 4.541, 18.552], ["Al", 0.0, 14.864, 18.575], ["Ru", 0.0, 7.115, 18.582], ["Al", 0.0, 9.71, 18.553], ["Ru", 0.0, 12.285, 18.584], ["Al", 2.109, 2.809, 19.789], ["Al", 2.109, 13.155, 19.786], ["Al", 2.109, 7.984, 19.783], ["Ru", 2.109, 0.233, 19.781], ["Ru", 2.109, 10.565, 19.797], ["Ru", 2.109, 5.393, 19.788], ["Al", 0.0, 1.1, 21.001], ["Al", 0.0, 11.435, 21.01], ["Al", 0.0, 6.263, 21.01], ["Ru", 0.0, 14.02, 21.011], ["Ru", 0.0, 8.851, 21.003], ["Ru", 0.0, 3.682, 21.0]], "upper_crystal": {"fills_the_heights_above_A": 21.615, "vectors_A": [[-4.2186, 0.0, 0.0], [0.0, -5.1668, 0.0], [2.1093, -1.7223, 1.2178]], "atoms_A": [["Ru", 0.0, 5.409, 16.135], ["Al", 0.0, 4.548, 18.571]]}}, "notes_on_the_results": {"doubts": ["In PBEsol and LDA: the program warned of lost moment."]}, "run_times": ["r²SCAN relaxation between two leads, in our DFT code (162 atoms): 598 s on 32 vCPUs (AMD EPYC).", "r²SCAN transmission in our DFT code (238 atoms): 548 s on one H100.", "PBEsol transmission in our DFT code (238 atoms): 436 s on one H100.", "LDA transmission in our DFT code (238 atoms): 473 s on one H100."]}